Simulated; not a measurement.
{"film": "amorphous Ga₂O₃", "defect": "one added O", "series": "Added O atoms in amorphous Ga₂O₃, from site to site", "method": "Plane-wave PAW DFT in our DFT code, at the one k-point (¼, ¼, ¼) and at the film's own fixed lattice. r²SCAN found the structures, with the middle of a smooth cutoff at 330 eV in the searches and then at 540 eV. HSE06, DD-PBE0 and HISS are single points at those structures, at 510 eV. DD-PBE0 has 1/ε∞ = 0.307 of exact exchange, by the film's calculated ε∞, and HISS is a double range-separated hybrid. An even number of electrons was relaxed without spin, and then tested for a lower magnetic state in r²SCAN, but in the hybrids only at a peroxide's saddles with a narrow gap. \"HSE06, relaxed\" is no single point, but has each structure converged again in HSE06. At each charge DFT relaxed starting structures about the site. Where a first round of those gave a form of the wanted sort, with an even number of electrons, a learned potential proposed more. The lowest form of that sort was taken, which needn't be the lowest in the cell. Where hops were searched, it then settled, step by step, into any lower minimum that it reaches with its charge kept, either over less than 0.2 eV or, if that minimum is no hop away, by a way no higher than its lowest hop. The film wasn't annealed about it. At −2 the added O is an oxide ion like the rest, and is taken to be the one that is left over when all O are matched to the perfect film's sites by the least movement. At 0 two O are bonded, as a peroxide. The first starts lay within about 3.5 Å of the chosen O, and were followed wherever they relaxed to. The charge −1, which has one hole within 4.2 Å of the added O, was searched from their forms. A single hole counts as trapped if two atoms have at least 0.45 of its spin in r²SCAN, by Hirshfeld's moments. r²SCAN tends to spread a hole, and to distort the film too little about it. It may find none where a hybrid would, and the hybrids' single points may bind one too weakly. That, or a missed form, would make the correlation energy U too low. So a hole was also relaxed in HSE06 directly, with the metals pushed back from one O near the defect, and the spin set there. It began from r²SCAN's lowest minimum, or from the form with no hole, and r²SCAN's starts may include its result. In \"HSE06, relaxed\", levels and comparisons between sites take the lower of the two forms, unless that hole went over 4.2 Å away. Where it's over 0.1 eV the lower, those comparisons leave out the other methods' values that involve this charge, as a film's means always do. They leave out those values in every method where HSE06's hole didn't stay at the defect, and r²SCAN's lies over 0.2 eV above one that spread or went elsewhere. A formation energy has the Fermi level at the same method's conduction edge, counts O from ½O₂ at rest, and has Kumagai and Oba's correction for a charge's images. A level (q/q′) is the Fermi level at which those charges' lowest forms tie. Unless they say otherwise, levels are counted from the same method's conduction edge in the perfect cell, with its atoms at rest, so a positive one is in the band. The valence edge is that cell's highest filled level, and a level under it means that the holes would rather be in the band. Two charges' forms may lie at different places, and what is calculated from both then includes the energy of that move. The edges are from a 2×2×2 mesh through Γ. Electrons that spread over more than a quarter of the atoms are the band's, and give no value. Atoms' charges and spins, lengths and harmonic wavenumbers are r²SCAN's, the last with all but the defect's own atoms held. A free energy adds the ideal gases, those atoms' modes and an O₂'s spin states, less the chosen O's three modes for each O of the film that those atoms include or replace, and no other change in the film's vibrations or edges. To see whether the glass itself had relaxed, each of r²SCAN's forms was undone and relaxed, which can miss a gain. A form one hop away wasn't, and may include one. It's the end of a hop that was recorded, and others may end lower. In, Ga and Zn count as bonded to O, F or N within 2.65, 2.35 and 2.5 Å, and to Cl within 0.35 more. Two anions are bonded within 2.1 Å, or 2.3 with Cl. A metal's count of O leaves out an added O₂. Its bond to O is broken or made if it passes that length by 0.15 Å on both sides. Coordinates are in Å from the middle of the defect's anions, or from the O that has most of a lone hole, as are a form's distances to the chosen site and to other forms. The film's change leaves out any atom that is added or taken out, with its bonds.", "film's_making": "The film is modelled by 8 cubic, periodic and stoichiometric cells of 180 atoms, with no surface and no hydrogen of their own. A learned potential cooled each from a melt, at 10 K/ps from 1,900 to 700 K, at no pressure. r²SCAN relaxed the cells to zero pressure, though a cube keeps a shear stress of about 1 GPa, and aged them: it put a vacancy (neutral, and +2) or a proton at each O, or a hydride beside each metal atom, relaxed, undid that and relaxed again, and kept any form that was over 0.04 eV lower with no O–O or metal–metal bond. A wider search can still find lower ones. A sputtered or ALD film isn't made so, and its structure may differ.", "known_errors": "At 30 sites of ten such defects in three compositions, r²SCAN's search was repeated with up to twice the starts and other random shakes. Of their 55 forms, 51 kept their energy within 0.05 eV. The other four differed by 0.3 to 0.5 eV (20 to 35% of r²SCAN's mean gap), two each way, so a search can miss a lower form. In cells four times as large, relaxed again in r²SCAN at the lower cutoff and with no new search, 55 formation energies moved by 0.13 eV, and 39 levels by 0.12 (root mean squares; both about 9% of that gap). Those of charged added O, of two holes and of two trapped electrons moved by up to 0.5. At the same structures, 16 r²SCAN levels differed in VASP by 0.04 eV, and 47 formation energies by 0.08 (root mean squares; 3 and 6% of that gap). From each method's conduction edge, 27 two-electron levels of added O, and of N, F or Cl in an O's place, lay on average 0.60 eV higher in r²SCAN than in the RPA with G₀W₀'s edge, and 0.42 higher in HSE06 (20 and 14% of G₀W₀'s gap). DD-PBE0's and HISS's differed from the RPA's by 2 and 4% of it (root mean squares).", "lab_check": "No energy or level of this defect in an amorphous film was compared with a measurement, so those and their trends with composition are unchecked. We found no sound measured energy of a peroxide of In, Ga or Zn. In crystals, the enthalpies of making Li₂O₂, SrO₂ and BaO₂ from their metals' oxides and O₂ were compared with measured ones, at 298 K and with r²SCAN's harmonic modes. HSE06's were too high by 0.29 eV for each added O (a root mean square; 49% of their size), which misses our bar of 0.2 eV, DD-PBE0's by 49%, HISS's by 41% and r²SCAN's by 27%. HSE06's changes between metals were off by 17% of the measured changes, within our bar of 50%. HSE06's gap of amorphous InGaZnO₄ is 21% under measured ones, and DD-PBE0's and HISS's are 8 to 9% over.", "cell": {"atoms": "Ga72 O108", "side_Å": 12.91, "film's_density_g/cm³": 5.26}, "site": "cell 6, site 126, an O that was chosen at random, apart from its cell's others", "cell's_gap_eV": {"r²SCAN": 2.29, "HSE06": 3.44, "DD-PBE0": 4.73, "HISS": 4.48, "HSE06, relaxed": 3.45}, "calculated_static_permittivity_in_the_correction": 11.1, "charges": [{"charge": "0", "starting_structures": "48", "it_is": "a peroxide ion", "bonds": ["O–O at 1.498 Å"], "its_anions": [{"atom": "O", "its_metals_(and_how_many_O_each_has)": "Ga at 1.89 Å (4 O), Ga at 2.02 Å (6 O)", "Bader_charge_e": -0.73}, {"atom": "O", "its_metals_(and_how_many_O_each_has)": "Ga at 1.88 Å (5 O), Ga at 2.05 Å (6 O)", "Bader_charge_e": -0.7}], "from_the_chosen_site_Å": 3.17, "film's_change": {"furthest_move": "O by 0.59 Å", "move_over_0.5_Å": "1 O", "bonds_broken": "1 Ga–O"}, "atoms_within_3.5_Å_xyz": "O 0.57 0.19 -0.45; O -0.57 -0.19 0.45; Ga 1.17 0.21 1.47; Ga -2.19 0.25 -0.37; Ga 1.10 -1.28 -1.51; O 1.22 -1.69 1.72; O 0.81 2.05 1.66; O -2.02 -1.30 -1.81; O 0.55 -2.87 -0.77; O -2.30 1.29 -1.83; O -2.59 1.66 0.96; O 2.87 -0.91 -1.51; Ga 0.90 3.25 0.31; O 3.13 0.54 1.18; O 0.45 -1.20 -3.20; O -3.25 -1.10 0.33", "its_own_atoms'_wavenumbers_cm⁻¹": [909, 542, 502, 317, 271, 187], "formation_energy_eV": {"r²SCAN": 1.39, "HSE06": 1.54, "DD-PBE0": 1.51, "HISS": 1.47, "HSE06, relaxed": 1.52}, "to_add_for_a_free_energy_eV": {"against": "0.2 bar of O₂"}}, {"charge": "−1", "starting_structures": "8, of which 4 trapped their charge on other atoms", "its_anions": [{"atom": "O", "its_metals_(and_how_many_O_each_has)": "Ga at 1.96 Å (5 O), Ga at 2.03 Å (5 O), Ga at 2.11 Å (5 O)", "Bader_charge_e": -1.01, "spin": 0.51}], "atoms_with_at_least_0.1_of_the_hole's_spin": [{"atom": "O", "its_metals_(and_how_many_O_each_has)": "Ga at 1.96 Å (5 O), Ga at 2.03 Å (5 O), Ga at 2.11 Å (5 O)", "Bader_charge_e": -1.01, "spin": 0.51, "is_the_defect's_own_atom": true}, {"atom": "O", "its_metals_(and_how_many_O_each_has)": "Ga at 1.87 Å (4 O), Ga at 1.88 Å (5 O), Ga at 1.95 Å (5 O)", "Bader_charge_e": -1.16, "spin": 0.26, "from_the_first_Å": 2.22, "is_the_defect's_own_atom": false}, {"atom": "O", "its_metals_(and_how_many_O_each_has)": "Ga at 1.88 Å (5 O), Ga at 1.93 Å (5 O), Ga at 1.95 Å (5 O)", "Bader_charge_e": -1.23, "spin": 0.14, "from_the_first_Å": 2.31, "is_the_defect's_own_atom": false}], "from_the_chosen_site_Å": 3.97, "film's_change": {"furthest_move": "O by 0.65 Å", "move_over_0.5_Å": "2 O and 1 Ga", "bonds_broken": "5 Ga–O", "bonds_made": "2 Ga–O"}, "atoms_within_3.5_Å_xyz": "O 0.00 0.00 0.00; Ga 1.80 0.76 0.18; Ga -0.53 0.31 -1.93; Ga -0.59 -2.02 -0.10; O -1.68 -0.94 1.10; O 1.23 1.08 -1.63; Ga -2.17 0.79 0.58; O -1.03 -1.54 -1.83; O -1.80 1.56 -1.06; O 2.12 -0.35 1.61; O 1.25 -2.47 -0.11; O 1.75 2.46 0.99; O -1.81 1.47 2.25", "formation_energy_eV": {"r²SCAN": 0.24, "HSE06": 0.38, "DD-PBE0": -0.19, "HISS": -0.15, "HSE06, relaxed": 0.36}, "of_which_the_images'_correction_in_r²SCAN_eV": 0.05, "the_hole_as_it_relaxed_in_HSE06_directly,_with_that_method's_lengths_and_spins": {"its_anions": [{"atom": "O", "its_metals_(and_how_many_O_each_has)": "Ga at 1.97 Å (5 O), Ga at 2.03 Å (5 O), Ga at 2.13 Å (5 O)", "spin": 0.6}], "atoms_with_at_least_0.1_of_the_hole's_spin": [{"atom": "O", "its_metals_(and_how_many_O_each_has)": "Ga at 1.97 Å (5 O), Ga at 2.03 Å (5 O), Ga at 2.13 Å (5 O)", "spin": 0.6, "is_the_defect's_own_atom": true}, {"atom": "O", "its_metals_(and_how_many_O_each_has)": "Ga at 1.87 Å (4 O), Ga at 1.87 Å (5 O), Ga at 1.95 Å (5 O)", "spin": 0.23, "from_the_first_Å": 2.18, "is_the_defect's_own_atom": false}, {"atom": "O", "its_metals_(and_how_many_O_each_has)": "Ga at 1.88 Å (5 O), Ga at 1.92 Å (5 O), Ga at 1.94 Å (5 O)", "spin": 0.12, "from_the_first_Å": 2.29, "is_the_defect's_own_atom": false}], "from_the_chosen_site_Å": 3.98, "from_the_other_charges'_forms_Å": {"0": 2.6, "−2": 0.1}, "film's_change": {"furthest_move": "O by 0.64 Å", "move_over_0.5_Å": "3 O and 1 Ga", "bonds_broken": "5 Ga–O", "bonds_made": "2 Ga–O"}, "formation_energy_eV": {"HSE06, relaxed": 0.36}}}, {"charge": "−2", "starting_structures": "39", "it_is": "an oxide ion", "its_anions": [{"atom": "O", "its_metals_(and_how_many_O_each_has)": "Ga at 1.93 Å (5 O), Ga at 1.96 Å (5 O), Ga at 2.02 Å (5 O), Ga at 2.11 Å (5 O)", "Bader_charge_e": -1.33}], "from_the_chosen_site_Å": 3.97, "film's_change": {"furthest_move": "O by 0.73 Å", "move_over_0.5_Å": "4 O and 1 Ga", "bonds_broken": "5 Ga–O", "bonds_made": "3 Ga–O"}, "atoms_within_3.5_Å_xyz": "O 0.00 0.00 0.00; Ga 1.79 0.71 0.13; Ga -0.37 0.28 -1.91; Ga -0.55 -1.95 -0.03; Ga -1.92 0.66 0.55; O -1.86 -1.12 1.13; O 1.39 1.09 -1.70; O -1.73 1.52 -1.11; O -0.90 -1.61 -1.83; O 2.20 -0.37 1.59; O 1.32 -2.47 -0.10; O -1.67 1.39 2.24; O 1.79 2.41 0.95", "its_own_atoms'_wavenumbers_cm⁻¹": [597, 496, 398], "highest_filled_Kohn–Sham_level,_where_it's_over_the_valence_edge_and_lies_at_the_defect,_from_the_conduction_edge_eV": {"r²SCAN": -1.91, "HSE06": -3.05, "DD-PBE0": -4.34, "HISS": -4.06, "HSE06, relaxed": -3.08}, "formation_energy_eV": {"r²SCAN": -1.58, "HSE06": -1.89, "DD-PBE0": -3.04, "HISS": -2.93, "HSE06, relaxed": -1.93}, "of_which_the_images'_correction_in_r²SCAN_eV": 0.34, "to_add_for_a_free_energy_eV": {"against": "0.2 bar of O₂", "100 °C": 0.4}}], "between_the_charges'_forms_in_r²SCAN_Å": {"0 and −1": 2.6, "0 and −2": 2.7, "−1 and −2": 0.1}, "levels_from_the_conduction_edge_eV": {"(0/−2)": {"r²SCAN": -1.48, "HSE06": -1.72, "DD-PBE0": -2.27, "HISS": -2.2, "HSE06, relaxed": -1.73}, "(0/−1)": {"r²SCAN": -1.15, "HSE06": -1.16, "DD-PBE0": -1.7, "HISS": -1.62, "HSE06, relaxed": -1.16}, "(−1/−2)": {"r²SCAN": -1.82, "HSE06": -2.27, "DD-PBE0": -2.85, "HISS": -2.78, "HSE06, relaxed": -2.29}}, "those_levels_over_the_valence_edge_eV": {"(0/−2)": {"r²SCAN": 0.81, "HSE06": 1.72, "DD-PBE0": 2.46, "HISS": 2.28, "HSE06, relaxed": 1.72}, "(0/−1)": {"r²SCAN": 1.15, "HSE06": 2.27, "DD-PBE0": 3.03, "HISS": 2.86, "HSE06, relaxed": 2.29}, "(−1/−2)": {"r²SCAN": 0.48, "HSE06": 1.16, "DD-PBE0": 1.88, "HISS": 1.71, "HSE06, relaxed": 1.16}}, "correlation_energy_U,_the_second_electron's_level_less_the_first's_eV": {"r²SCAN": -0.67, "HSE06": -1.11, "DD-PBE0": -1.14, "HISS": -1.15, "HSE06, relaxed": -1.13}, "stablest_of_these_charges_at_the_conduction_edge,_before_any_hop": {"r²SCAN": "−2", "HSE06": "−2", "DD-PBE0": "−2", "HISS": "−2", "HSE06, relaxed": "−2"}, "those_methods_agree_on_it": true, "note_on_the_runs": "A run of rough relaxations has up to four, with the time of all and the steps of the longest.", "run_times": ["rough r²SCAN relaxations of a search, in our DFT code, 36 runs (180 to 181 atoms): 188 to 2,554 s each on 4 vCPUs (AMD EPYC, Intel Xeon).", "relaxations with a learned potential, and not DFT, 2 runs (181 atoms): 9 s each on one shared H100.", "r²SCAN relaxation and single point, in our DFT code, 6 runs (180 to 181 atoms): 152 to 812 s each on 8 vCPUs (AMD EPYC, Intel Xeon).", "single points in HSE06, DD-PBE0, HISS, with the search for lower states, in our DFT code, 3 runs (181 atoms): 48 to 139 s each on one H100.", "HSE06 relaxation and single point, in our DFT code, 4 runs (181 atoms): 21 to 52 s each on one H100.", "r²SCAN force constants by finite differences, in our DFT code, 3 runs (180 to 181 atoms): 267 to 640 s each on 8 vCPUs (AMD EPYC, Intel Xeon).", "the molecule O₂ in each method, in our DFT code (2 atoms): 46 s on one H200.", "rough r²SCAN relaxations of a search, in our DFT code (180 atoms): 62 s on 8 vCPUs (AMD EPYC).", "single points in HSE06, DD-PBE0, HISS, with the search for lower states, in our DFT code (180 atoms): 54 s on one H200.", "HSE06 relaxation and single point, in our DFT code (180 atoms): 27 s on one H200.", "single points in r²SCAN, HSE06, DD-PBE0, HISS, with the search for lower states, in our DFT code (180 atoms): 147 s on one H200.", "single points in HSE06, with the search for lower states, in our DFT code (180 atoms): 38 s on one H200."]}